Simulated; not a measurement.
{"material": "amorphous Al₀.₆Sr₀.₄O₁.₃ on Ge", "family": "amorphous insulators on silicon, germanium and other cubic channels", "design": {"channel": "Ge", "host": "Al", "guest": "Sr", "share": 0.4, "nitrogen": 0}, "what": "one periodic stack of amorphous Al₀.₆Sr₀.₄O₁.₃ and Ge(001), with two interfaces", "formula": "Al36Sr24Ge88O94", "method": "A stack is periodic, with two abrupt interfaces on Ge(001), and has no native oxide, interlayer, hydrogen or fixed charge. The insulator has just enough extra anions to take the electrons of the faces' cut bonds. The insulator was melted and quenched between the faces by the learned potential PET-MAD, with every mass set to 25 u, under restraints that keep the channel whole, its back bonds free of anions, the anions apart and the film unpolarised. Then r²SCAN relaxed it for up to about eight steps at one k-point, with the channel's inner planes held, and lined up the two sides by the potentials at their atoms. The insulator's edges are medians over 6 cells of the glass alone, which PET-MAD quenched and r²SCAN relaxed. They are from PBE0 with 1/ε∞ of exact exchange, in one snapshot of PET-MAD's zero-point and 300 K vibrations. The channel's edges are HSE06's at r²SCAN's lattice, with the valence edge raised as spin–orbit coupling raises r²SCAN's. The code is our DFT code, but for the channel's lattice and spin–orbit shift and the glass's ε∞, which are VASP's.", "check_against_measurements": {"summary": "This method failed its check, against internal photoemission from one group on 12 channels and photoemission from seven groups on silicon. Between channels, a change in the insulator's conduction edge over the channel's valence edge was 0.68 eV off (root mean square), where 0.5 was allowed and predicting no change gives 0.70. A change of insulator was 0.69 eV off for electrons, against 0.64, and 0.87 for holes, against 0.92. Without silica, both were about twice as far off as predicting no change. Against internal photoemission, the conduction edges of insulators other than silica lay 0.5 eV too low on silicon, on average, and 0.5 eV too high on germanium. Barriers for holes were 0.7 eV too high on average, and Al₂O₃'s and HfO₂'s on silicon 0.9 to 2.3 eV too high. Nine of the alloy channels weren't compared, SiGe among them. The channel's gap, which the barrier for electrons subtracts, is unchecked, as are the density, the permittivity and the bonds.", "properties": {}}, "caveats": ["The potential feels no long-range field, and it sets where the ions near the interface end up, and so the interface's dipole. Melting eight pairs again in r²SCAN moved their mean barriers by up to 0.7 eV, and the standard errors leave that out.", "A stack has a gap if r²SCAN gives it over 0.3 eV at its one k-point. The others are averaged in, and the mean is unsound if they are the majority.", "By our own rule, a cell is partly crystallised if its cations' strongest Bragg peak is over half a perfect crystal's. Glassy ones have 0.15 to 0.4 of it, and some lie between.", "The hybrid's gaps of these glasses can miss those of real films by about 2 eV either way. Silica's is 9.9 eV against a measured 8.9 (Afanas'ev and Stesmans, 2000)."], "against_photoemission": "This very pair wasn't compared. In the check's Al₂O₃ on Ge, the insulator's conduction edge over the channel's valence edge is 0.58 eV above one group's measured value, and the barrier for holes is 0.48 eV above what follows from that group's gap of the insulator. This design may miss by another amount.", "this_stack": {"electron_barrier_ev": 2.533, "hole_barrier_ev": 3.005, "r2scan_gap_at_one_k_point_ev": 0.878}, "mean_of_all_stacks": {"electron_barrier_ev": 2.557, "hole_barrier_ev": 2.981, "percent_with_a_gap": 100.0}, "partly_crystallised": false, "strongest_bragg_peak_of_the_cations": 0.166, "mean_atom_of_the_channel_faces": {"bonds_to_insulator_anions": 2.062, "bonds_to_insulator_cations": 0.062, "bonds_along_the_face": 0.0, "share_with_under_four_bonds": 0.0}, "largest_force_left_ev_angstrom": 0.017, "quench_ps": 13.8, "structure_from_learned_potential": {"lattice_angstrom": [[11.361, 0.0, 0.0], [0.0, 11.361, 0.0], [0.0, 0.0, 34.56]], "sites_fractional": [["Ge", 0.9848, 0.9825, 0.4134], ["Ge", 0.284, 0.2745, 0.4193], ["Ge", 0.0175, 0.5139, 0.4131], ["Ge", 0.2203, 0.7363, 0.4149], ["Ge", 0.5279, 0.0321, 0.4123], ["Ge", 0.7515, 0.2459, 0.4087], ["Ge", 0.479, 0.4948, 0.4087], ["Ge", 0.7815, 0.7704, 0.4058], ["Ge", 0.1345, 0.3705, 0.3751], ["Ge", 0.3817, 0.137, 0.3723], ["Ge", 0.1266, 0.8802, 0.3714], ["Ge", 0.3637, 0.6318, 0.3705], ["Ge", 0.628, 0.3833, 0.3711], ["Ge", 0.8821, 0.1235, 0.3701], ["Ge", 0.6265, 0.8809, 0.3716], ["Ge", 0.8862, 0.624, 0.3678], ["Ge", 0.0063, 0.2528, 0.331], ["Ge", 0.2553, 0.0061, 0.3314], ["Ge", 0.0068, 0.7548, 0.3283], ["Ge", 0.2473, 0.4993, 0.3298], ["Ge", 0.5045, 0.2555, 0.3293], ["Ge", 0.7516, 0.0018, 0.3291], ["Ge", 0.4996, 0.7524, 0.3309], ["Ge", 0.7526, 0.5037, 0.3291], ["Ge", 0.125, 0.125, 0.2876], ["Ge", 0.375, 0.375, 0.2876], ["Ge", 0.125, 0.625, 0.2876], ["Ge", 0.375, 0.875, 0.2876], ["Ge", 0.625, 0.125, 0.2876], ["Ge", 0.875, 0.375, 0.2876], ["Ge", 0.625, 0.625, 0.2876], ["Ge", 0.875, 0.875, 0.2876], ["Ge", 0.0, 0.0, 0.2465], ["Ge", 0.25, 0.25, 0.2465], ["Ge", 0.0, 0.5, 0.2465], ["Ge", 0.25, 0.75, 0.2465], ["Ge", 0.5, 0.0, 0.2465], ["Ge", 0.75, 0.25, 0.2465], ["Ge", 0.5, 0.5, 0.2465], ["Ge", 0.75, 0.75, 0.2465], ["Ge", 0.125, 0.375, 0.2055], ["Ge", 0.375, 0.125, 0.2055], ["Ge", 0.125, 0.875, 0.2055], ["Ge", 0.375, 0.625, 0.2055], ["Ge", 0.625, 0.375, 0.2055], ["Ge", 0.875, 0.125, 0.2055], ["Ge", 0.625, 0.875, 0.2055], ["Ge", 0.875, 0.625, 0.2055], ["Ge", 0.0, 0.25, 0.1644], ["Ge", 0.25, 0.0, 0.1644], ["Ge", 0.0, 0.75, 0.1644], ["Ge", 0.25, 0.5, 0.1644], ["Ge", 0.5, 0.25, 0.1644], ["Ge", 0.75, 0.0, 0.1644], ["Ge", 0.5, 0.75, 0.1644], ["Ge", 0.75, 0.5, 0.1644], ["Ge", 0.125, 0.125, 0.1233], ["Ge", 0.375, 0.375, 0.1233], ["Ge", 0.125, 0.625, 0.1233], ["Ge", 0.375, 0.875, 0.1233], ["Ge", 0.625, 0.125, 0.1233], ["Ge", 0.875, 0.375, 0.1233], ["Ge", 0.625, 0.625, 0.1233], ["Ge", 0.875, 0.875, 0.1233], ["Ge", 0.0061, 0.9966, 0.0818], ["Ge", 0.2556, 0.2458, 0.0803], ["Ge", 0.0114, 0.4931, 0.0817], ["Ge", 0.2526, 0.7454, 0.0816], ["Ge", 0.4992, 0.0037, 0.0809], ["Ge", 0.7529, 0.2472, 0.0819], ["Ge", 0.5038, 0.4998, 0.0804], ["Ge", 0.7447, 0.7499, 0.0819], ["Ge", 0.1407, 0.3726, 0.0366], ["Ge", 0.3741, 0.1201, 0.0362], ["Ge", 0.136, 0.875, 0.0407], ["Ge", 0.3744, 0.6213, 0.0387], ["Ge", 0.6302, 0.3704, 0.0403], ["Ge", 0.8822, 0.1228, 0.0419], ["Ge", 0.6198, 0.8765, 0.0392], ["Ge", 0.879, 0.6204, 0.0462], ["Ge", 0.0039, 0.2487, 0.9989], ["Ge", 0.2645, 0.9746, 0.99], ["Ge", 0.976, 0.7688, 0.0073], ["Ge", 0.2786, 0.4836, 0.9922], ["Ge", 0.4929, 0.2697, 0.9957], ["Ge", 0.7648, 0.9896, 0.0014], ["Ge", 0.4806, 0.7633, 0.9975], ["Ge", 0.7915, 0.4694, 0.0047], ["O", 0.7437, 0.4503, 0.6515], ["Al", 0.227, 0.4793, 0.7139], ["Sr", 0.2838, 0.0015, 0.4791], ["O", 0.8169, 0.9165, 0.8474], ["Al", 0.8699, 0.4941, 0.8652], ["O", 0.9609, 0.6935, 0.6286], ["O", 0.2121, 0.7242, 0.6123], ["Al", 0.6737, 0.4438, 0.7748], ["O", 0.7917, 0.7876, 0.5316], ["Sr", 0.2092, 0.2647, 0.5362], ["O", 0.7813, 0.7401, 0.9195], ["Al", 0.8097, 0.3018, 0.8416], ["Sr", 0.1748, 0.8933, 0.5647], ["Al", 0.8137, 0.21, 0.7573], ["Sr", 0.5629, 0.4705, 0.9277], ["Al", 0.2216, 0.828, 0.6523], ["Al", 0.6829, 0.6929, 0.5542], ["O", 0.3725, 0.402, 0.4316], ["O", 0.867, 0.107, 0.7904], ["Al", 0.6183, 0.668, 0.4739], ["O", 0.4188, 0.118, 0.8617], ["O", 0.6903, 0.1547, 0.7299], ["Sr", 0.3484, 0.5402, 0.6151], ["O", 0.7603, 0.3195, 0.7925], ["O", 0.7829, 0.6266, 0.5845], ["Sr", 0.9348, 0.8979, 0.6613], ["Al", 0.2101, 0.1237, 0.6382], ["O", 0.9916, 0.6988, 0.9615], ["O", 0.161, 0.2411, 0.6083], ["Al", 0.548, 0.2148, 0.7426], ["O", 0.0077, 0.2513, 0.5011], ["Sr", 0.5538, 0.5226, 0.702], ["O", 0.2571, 0.796, 0.7506], ["O", 0.965, 0.7616, 0.7509], ["O", 0.1772, 0.0649, 0.881], ["O", 0.7292, 0.9153, 0.6885], ["Sr", 0.9006, 0.5028, 0.7004], ["Al", 0.9051, 0.3519, 0.4853], ["O", 0.8151, 0.6049, 0.8359], ["O", 0.1452, 0.1708, 0.6846], ["Sr", 0.7837, 0.2394, 0.9318], ["O", 0.2451, 0.2487, 0.9134], ["Al", 0.3739, 0.729, 0.7191], ["O", 0.0591, 0.8355, 0.8815], ["O", 0.3488, 0.5719, 0.7249], ["Sr", 0.4813, 0.0697, 0.587], ["Al", 0.0033, 0.0957, 0.5026], ["O", 0.8763, 0.8808, 0.9906], ["Sr", 0.1938, 0.7503, 0.9308], ["Sr", 0.9678, 0.7816, 0.8199], ["Al", 0.9833, 0.2176, 0.6865], ["Al", 0.1012, 0.7297, 0.7297], ["O", 0.6025, 0.1165, 0.6551], ["O", 0.9521, 0.5435, 0.9037], ["O", 0.8569, 0.8955, 0.5924], ["O", 0.6365, 0.9808, 0.5422], ["O", 0.3197, 0.0867, 0.9576], ["O", 0.1515, 0.9222, 0.8119], ["O", 0.3981, 0.9487, 0.7975], ["Al", 0.4779, 0.0662, 0.8175], ["O", 0.8661, 0.0405, 0.5186], ["O", 0.5669, 0.7734, 0.5736], ["O", 0.5062, 0.3552, 0.6464], ["Al", 0.6655, 0.8792, 0.8467], ["O", 0.4268, 0.2199, 0.5478], ["O", 0.488, 0.0151, 0.4599], ["O", 0.0251, 0.7097, 0.557], ["O", 0.528, 0.7336, 0.7229], ["Sr", 0.5677, 0.7952, 0.6495], ["Al", 0.8723, 0.6284, 0.9366], ["O", 0.3713, 0.468, 0.5465], ["Sr", 0.6392, 0.1481, 0.4943], ["Sr", 0.0837, 0.2213, 0.7913], ["O", 0.7477, 0.398, 0.8776], ["O", 0.6145, 0.4147, 0.5745], ["Al", 0.6845, 0.4418, 0.528], ["O", 0.489, 0.1855, 0.7873], ["Al", 0.4787, 0.2114, 0.6612], ["O", 0.2554, 0.2125, 0.4631], ["O", 0.8928, 0.8604, 0.4291], ["O", 0.3823, 0.9237, 0.5433], ["O", 0.1392, 0.968, 0.9563], ["O", 0.8871, 0.3527, 0.9849], ["O", 0.9504, 0.372, 0.8443], ["Al", 0.7234, 0.0704, 0.684], ["O", 0.4247, 0.2012, 0.7104], ["Sr", 0.4106, 0.7597, 0.8262], ["O", 0.6294, 0.0171, 0.8245], ["O", 0.5183, 0.5788, 0.4495], ["O", 0.1011, 0.4907, 0.6009], ["O", 0.3618, 0.1365, 0.6395], ["O", 0.2333, 0.4323, 0.6654], ["Al", 0.7902, 0.9391, 0.547], ["O", 0.5684, 0.3658, 0.7472], ["O", 0.0455, 0.0284, 0.4568], ["O", 0.5413, 0.5883, 0.6355], ["O", 0.2298, 0.0854, 0.7542], ["Al", 0.6606, 0.6163, 0.8367], ["O", 0.3668, 0.8551, 0.9752], ["O", 0.358, 0.7939, 0.6723], ["O", 0.8325, 0.4101, 0.5262], ["O", 0.799, 0.2805, 0.4556], ["Sr", 0.9365, 0.6943, 0.4886], ["O", 0.5449, 0.6981, 0.9559], ["Sr", 0.5023, 0.0452, 0.9228], ["O", 0.1837, 0.9697, 0.6306], ["O", 0.1069, 0.6337, 0.4322], ["O", 0.7988, 0.1654, 0.8645], ["Al", 0.0831, 0.6448, 0.6019], ["O", 0.2318, 0.5362, 0.9474], ["O", 0.6466, 0.1351, 0.4223], ["Al", 0.28, 0.1846, 0.8685], ["Al", 0.5236, 0.8676, 0.5346], ["Al", 0.2562, 0.9448, 0.775], ["Al", 0.1783, 0.1153, 0.9328], ["Sr", 0.3639, 0.6224, 0.4976], ["Al", 0.628, 0.7396, 0.9146], ["Al", 0.1779, 0.9163, 0.8622], ["O", 0.7346, 0.0392, 0.9543], ["Sr", 0.3926, 0.3773, 0.793], ["Sr", 0.7219, 0.7715, 0.7467], ["O", 0.7462, 0.6934, 0.4486], ["O", 0.0405, 0.1951, 0.9514], ["Al", 0.2645, 0.1966, 0.7208], ["Sr", 0.8771, 0.4366, 0.5986], ["O", 0.7624, 0.5325, 0.9586], ["O", 0.7375, 0.5464, 0.7441], ["O", 0.1322, 0.0599, 0.5284], ["O", 0.1129, 0.8069, 0.6864], ["O", 0.5828, 0.354, 0.5045], ["O", 0.2386, 0.2903, 0.8346], ["Al", 0.4815, 0.3603, 0.5439], ["O", 0.9918, 0.3455, 0.6575], ["O", 0.2357, 0.3397, 0.7415], ["O", 0.8759, 0.1109, 0.6753], ["O", 0.5873, 0.627, 0.8817], ["O", 0.9563, 0.4788, 0.459], ["Sr", 0.9058, 0.9177, 0.9184], ["O", 0.2641, 0.7854, 0.4603], ["O", 0.6347, 0.7605, 0.8166], ["O", 0.4102, 0.3995, 0.9795], ["O", 0.9368, 0.2687, 0.7332], ["Sr", 0.1237, 0.4041, 0.8977], ["Al", 0.785, 0.0579, 0.8292], ["Al", 0.6125, 0.4526, 0.6254], ["O", 0.6573, 0.5898, 0.5163], ["Al", 0.1282, 0.3719, 0.6343], ["O", 0.107, 0.573, 0.7243], ["O", 0.5295, 0.7732, 0.4946], ["O", 0.5925, 0.8714, 0.8908], ["Al", 0.8887, 0.7427, 0.5843], ["O", 0.5832, 0.5089, 0.8105], ["O", 0.2994, 0.8303, 0.8762], ["O", 0.5726, 0.2512, 0.9515]]}, "structure_after_r2scan": {"lattice_angstrom": [[11.361, 0.0, 0.0], [0.0, 11.361, 0.0], [0.0, 0.0, 34.56]], "sites_fractional": [["Ge", 0.9754, 0.9797, 0.4119], ["Ge", 0.2755, 0.2728, 0.4173], ["Ge", 0.0087, 0.5124, 0.4122], ["Ge", 0.2124, 0.7329, 0.4138], ["Ge", 0.5182, 0.029, 0.4108], ["Ge", 0.7401, 0.2412, 0.4077], ["Ge", 0.4714, 0.4912, 0.4066], ["Ge", 0.7725, 0.7681, 0.4047], ["Ge", 0.1262, 0.3691, 0.3746], ["Ge", 0.376, 0.1356, 0.3711], ["Ge", 0.1204, 0.8786, 0.3709], ["Ge", 0.358, 0.6293, 0.3693], ["Ge", 0.6229, 0.3809, 0.3705], ["Ge", 0.8749, 0.1231, 0.3696], ["Ge", 0.6195, 0.879, 0.3711], ["Ge", 0.879, 0.6229, 0.3675], ["Ge", 0.0021, 0.2498, 0.33], ["Ge", 0.2518, 0.0031, 0.3303], ["Ge", 0.0028, 0.7515, 0.3279], ["Ge", 0.2427, 0.496, 0.329], ["Ge", 0.5017, 0.2528, 0.3284], ["Ge", 0.7476, 0.9993, 0.3286], ["Ge", 0.4961, 0.7494, 0.3298], ["Ge", 0.7491, 0.5006, 0.3283], ["Ge", 0.125, 0.125, 0.2876], ["Ge", 0.375, 0.375, 0.2876], ["Ge", 0.125, 0.625, 0.2876], ["Ge", 0.375, 0.875, 0.2876], ["Ge", 0.625, 0.125, 0.2876], ["Ge", 0.875, 0.375, 0.2876], ["Ge", 0.625, 0.625, 0.2876], ["Ge", 0.875, 0.875, 0.2876], ["Ge", 0.0, 0.0, 0.2465], ["Ge", 0.25, 0.25, 0.2465], ["Ge", 0.0, 0.5, 0.2465], ["Ge", 0.25, 0.75, 0.2465], ["Ge", 0.5, 0.0, 0.2465], ["Ge", 0.75, 0.25, 0.2465], ["Ge", 0.5, 0.5, 0.2465], ["Ge", 0.75, 0.75, 0.2465], ["Ge", 0.125, 0.375, 0.2055], ["Ge", 0.375, 0.125, 0.2055], ["Ge", 0.125, 0.875, 0.2055], ["Ge", 0.375, 0.625, 0.2055], ["Ge", 0.625, 0.375, 0.2055], ["Ge", 0.875, 0.125, 0.2055], ["Ge", 0.625, 0.875, 0.2055], ["Ge", 0.875, 0.625, 0.2055], ["Ge", 0.0, 0.25, 0.1644], ["Ge", 0.25, 0.0, 0.1644], ["Ge", 0.0, 0.75, 0.1644], ["Ge", 0.25, 0.5, 0.1644], ["Ge", 0.5, 0.25, 0.1644], ["Ge", 0.75, 0.0, 0.1644], ["Ge", 0.5, 0.75, 0.1644], ["Ge", 0.75, 0.5, 0.1644], ["Ge", 0.125, 0.125, 0.1233], ["Ge", 0.375, 0.375, 0.1233], ["Ge", 0.125, 0.625, 0.1233], ["Ge", 0.375, 0.875, 0.1233], ["Ge", 0.625, 0.125, 0.1233], ["Ge", 0.875, 0.375, 0.1233], ["Ge", 0.625, 0.625, 0.1233], ["Ge", 0.875, 0.875, 0.1233], ["Ge", 0.0054, 0.996, 0.0821], ["Ge", 0.2548, 0.2459, 0.0806], ["Ge", 0.0092, 0.4945, 0.0821], ["Ge", 0.2505, 0.7466, 0.082], ["Ge", 0.4984, 0.0043, 0.0812], ["Ge", 0.7524, 0.2478, 0.0822], ["Ge", 0.5029, 0.4998, 0.0811], ["Ge", 0.7435, 0.75, 0.0819], ["Ge", 0.1362, 0.3722, 0.0373], ["Ge", 0.3701, 0.1174, 0.0364], ["Ge", 0.132, 0.8731, 0.0401], ["Ge", 0.3719, 0.6207, 0.0397], ["Ge", 0.6276, 0.3704, 0.0405], ["Ge", 0.8798, 0.1215, 0.0422], ["Ge", 0.6169, 0.8763, 0.039], ["Ge", 0.8766, 0.6201, 0.0458], ["Ge", 0.9984, 0.2492, 0.9994], ["Ge", 0.26, 0.9718, 0.9899], ["Ge", 0.9726, 0.767, 0.0065], ["Ge", 0.2735, 0.4837, 0.9935], ["Ge", 0.4874, 0.2697, 0.9968], ["Ge", 0.7638, 0.9886, 0.0017], ["Ge", 0.4742, 0.7625, 0.9984], ["Ge", 0.7881, 0.4695, 0.0049], ["O", 0.7152, 0.4544, 0.6515], ["Al", 0.1976, 0.4832, 0.7125], ["Sr", 0.2673, 0.0006, 0.4773], ["O", 0.7972, 0.9184, 0.8464], ["Al", 0.8541, 0.4915, 0.8645], ["O", 0.9351, 0.7001, 0.6274], ["O", 0.1868, 0.7259, 0.612], ["Al", 0.645, 0.4481, 0.7746], ["O", 0.7708, 0.7875, 0.5304], ["Sr", 0.1916, 0.2628, 0.5346], ["O", 0.7751, 0.741, 0.9207], ["Al", 0.783, 0.3023, 0.8408], ["Sr", 0.1558, 0.8917, 0.5626], ["Al", 0.7865, 0.2149, 0.7564], ["Sr", 0.5576, 0.4717, 0.9292], ["Al", 0.1946, 0.8326, 0.651], ["Al", 0.6593, 0.6948, 0.5528], ["O", 0.3644, 0.3999, 0.4296], ["O", 0.8403, 0.1132, 0.7897], ["Al", 0.6036, 0.6695, 0.4722], ["O", 0.4037, 0.1173, 0.8597], ["O", 0.6639, 0.1608, 0.7284], ["Sr", 0.3215, 0.5381, 0.614], ["O", 0.7328, 0.3244, 0.7916], ["O", 0.7576, 0.6304, 0.584], ["Sr", 0.9068, 0.9023, 0.6595], ["Al", 0.1833, 0.1272, 0.6362], ["O", 0.988, 0.6964, 0.9607], ["O", 0.1343, 0.245, 0.6066], ["Al", 0.521, 0.2203, 0.7406], ["O", 0.9901, 0.2507, 0.4998], ["Sr", 0.5241, 0.5297, 0.7018], ["O", 0.2283, 0.8001, 0.7494], ["O", 0.9367, 0.7662, 0.7501], ["O", 0.1683, 0.0558, 0.881], ["O", 0.6999, 0.919, 0.6869], ["Sr", 0.8716, 0.5007, 0.7012], ["Al", 0.888, 0.352, 0.4842], ["O", 0.7974, 0.6021, 0.8352], ["O", 0.1178, 0.1751, 0.6828], ["Sr", 0.7741, 0.2403, 0.9318], ["O", 0.2383, 0.2424, 0.9122], ["Al", 0.3432, 0.7352, 0.7173], ["O", 0.0454, 0.8321, 0.8801], ["O", 0.3181, 0.5785, 0.7218], ["Sr", 0.4619, 0.0674, 0.5863], ["Al", 0.9857, 0.0951, 0.5013], ["O", 0.8743, 0.8801, 0.9901], ["Sr", 0.1892, 0.7477, 0.9276], ["Sr", 0.9451, 0.7806, 0.8195], ["Al", 0.9558, 0.2202, 0.6853], ["Al", 0.0714, 0.7337, 0.7281], ["O", 0.5753, 0.1222, 0.6538], ["O", 0.9405, 0.541, 0.9023], ["O", 0.8305, 0.899, 0.5908], ["O", 0.6152, 0.9819, 0.5395], ["O", 0.3167, 0.0802, 0.9565], ["O", 0.1244, 0.9313, 0.8099], ["O", 0.3719, 0.9533, 0.7942], ["Al", 0.457, 0.0654, 0.815], ["O", 0.8483, 0.0397, 0.5168], ["O", 0.5438, 0.777, 0.5717], ["O", 0.4768, 0.36, 0.6441], ["Al", 0.6458, 0.8783, 0.8474], ["O", 0.4099, 0.218, 0.5471], ["O", 0.4725, 0.0141, 0.458], ["O", 0.0012, 0.7119, 0.5561], ["O", 0.4945, 0.7393, 0.7271], ["Sr", 0.5412, 0.7987, 0.6471], ["Al", 0.8668, 0.6281, 0.9362], ["O", 0.349, 0.4645, 0.5454], ["Sr", 0.6171, 0.1499, 0.493], ["Sr", 0.0568, 0.2208, 0.7913], ["O", 0.7292, 0.3996, 0.8779], ["O", 0.5944, 0.4172, 0.5738], ["Al", 0.6644, 0.4429, 0.5268], ["O", 0.4666, 0.1864, 0.7855], ["Al", 0.4504, 0.2161, 0.6592], ["O", 0.2436, 0.2123, 0.4613], ["O", 0.884, 0.8575, 0.4275], ["O", 0.3617, 0.926, 0.5408], ["O", 0.1337, 0.9653, 0.9562], ["O", 0.8827, 0.3529, 0.9846], ["O", 0.9269, 0.366, 0.843], ["Al", 0.6955, 0.0748, 0.6827], ["O", 0.3968, 0.2075, 0.7086], ["Sr", 0.3918, 0.7541, 0.8126], ["O", 0.606, 0.0125, 0.8233], ["O", 0.509, 0.5777, 0.4468], ["O", 0.0726, 0.4942, 0.6], ["O", 0.3353, 0.1402, 0.6371], ["O", 0.2035, 0.434, 0.6643], ["Al", 0.7685, 0.9404, 0.5448], ["O", 0.539, 0.3716, 0.7467], ["O", 0.0315, 0.0276, 0.4557], ["O", 0.5139, 0.5926, 0.6347], ["O", 0.2026, 0.0912, 0.7523], ["Al", 0.6428, 0.616, 0.8375], ["O", 0.3573, 0.8476, 0.9756], ["O", 0.3326, 0.8023, 0.6711], ["O", 0.8128, 0.4119, 0.5245], ["O", 0.782, 0.2808, 0.4547], ["Sr", 0.919, 0.69, 0.4883], ["O", 0.54, 0.6964, 0.9575], ["Sr", 0.4976, 0.0554, 0.9204], ["O", 0.1581, 0.9728, 0.6285], ["O", 0.102, 0.6278, 0.4313], ["O", 0.7673, 0.1662, 0.8639], ["Al", 0.0568, 0.6484, 0.6013], ["O", 0.2224, 0.5319, 0.9486], ["O", 0.6381, 0.129, 0.4214], ["Al", 0.2636, 0.1791, 0.8669], ["Al", 0.502, 0.8689, 0.5318], ["Al", 0.2286, 0.9511, 0.7729], ["Al", 0.1742, 0.1095, 0.9325], ["Sr", 0.3501, 0.6123, 0.494], ["Al", 0.6215, 0.7408, 0.9161], ["Al", 0.1628, 0.9103, 0.8588], ["O", 0.7339, 0.0416, 0.955], ["Sr", 0.3647, 0.3739, 0.7932], ["Sr", 0.6972, 0.7757, 0.7458], ["O", 0.7339, 0.6942, 0.4479], ["O", 0.0393, 0.1979, 0.9521], ["Al", 0.2363, 0.2027, 0.7191], ["Sr", 0.8488, 0.4399, 0.5984], ["O", 0.7583, 0.5316, 0.9587], ["O", 0.7078, 0.5511, 0.7436], ["O", 0.1148, 0.0593, 0.5268], ["O", 0.0859, 0.8118, 0.6852], ["O", 0.5617, 0.3556, 0.5038], ["O", 0.2151, 0.2842, 0.8338], ["Al", 0.4619, 0.3594, 0.5435], ["O", 0.9627, 0.3475, 0.656], ["O", 0.2083, 0.345, 0.7404], ["O", 0.8483, 0.1137, 0.6742], ["O", 0.5825, 0.6269, 0.8841], ["O", 0.9446, 0.4769, 0.4578], ["Sr", 0.8969, 0.9178, 0.9176], ["O", 0.2533, 0.782, 0.4595], ["O", 0.6142, 0.7596, 0.8173], ["O", 0.4022, 0.397, 0.9805], ["O", 0.9094, 0.2726, 0.7318], ["Sr", 0.1077, 0.3951, 0.9029], ["Al", 0.7601, 0.0585, 0.8282], ["Al", 0.5857, 0.4569, 0.6247], ["O", 0.6371, 0.5906, 0.5151], ["Al", 0.099, 0.3742, 0.6328], ["O", 0.0775, 0.5771, 0.723], ["O", 0.5118, 0.7725, 0.4926], ["O", 0.586, 0.8743, 0.8935], ["Al", 0.8636, 0.7466, 0.5828], ["O", 0.5586, 0.5129, 0.8113], ["O", 0.2807, 0.8126, 0.867], ["O", 0.565, 0.2509, 0.9523]]}, "definitions": "The barrier for holes is the channel's valence edge less the insulator's, and that for electrons is the insulator's conduction edge less the channel's. By our own rule, the glass's valence edge passes over one filled level for every 20 anions, which in oxides usually puts it 0.2 to 0.7 eV under the highest, and with nitrogen can put it further. Its conduction edge passes over up to as many empty levels that are spread over fewer than ten atoms.", "run_times": ["r²SCAN and HSE06 on the channel's crystal in our DFT code (8 atoms): 44 s on 16 vCPUs (Intel Xeon).", "melt, quench and vibrations of the glass with PET-MAD, 6 runs (115 atoms): 1,566 to 2,793 s each on 4 vCPUs (AMD EPYC).", "r²SCAN relaxation of the glass in our DFT code, 6 runs (115 atoms): 110 to 306 s each on 16 vCPUs (AMD EPYC, Intel Xeon).", "levels of the glass in our DFT code, once with HSE06 and twice with dielectric-dependent PBE0, 6 runs (115 atoms): 234 to 694 s each on 16 vCPUs (AMD EPYC, Intel Xeon).", "melt and quench of the insulator on the channel with PET-MAD, 10 runs (242 atoms): 986 to 2,566 s each on 16 vCPUs (AMD EPYC).", "r²SCAN relaxation of the stack in our DFT code, 10 runs (242 atoms): 253 to 791 s each on 16 vCPUs (AMD EPYC, Intel Xeon)."]}